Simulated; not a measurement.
{"material": "AlN with Sc on 27.1% of the cation sites, as a (0001) film at -1% biaxial strain", "wanted": "its permittivity, stiffness and piezoelectric constants", "series": ["AlN with n Sc on cation sites, in a cell of 48 formula units, as a film at -1% strain: the number n changes", "AlN with 13 Sc on cation sites, in a cell of 48 formula units, as a film: the strain changes"], "method": "Plane-wave PAW DFT in our DFT code, at 0 K, in a neutral periodic cell of 48 formula units, Al35Sc13N48, with a smooth cutoff centred at 570 eV (510 in HSE06). Structures were searched with the learned potential PET-MAD, and relaxed on the forces of r²SCAN+rVV10. The cations are in one fixed quasi-random arrangement. The film is a bulk cell with no surfaces, whose plane is held at this strain from the same composition's stress-free wurtzite phase (positive is tensile). Its height is free. Values in r²SCAN, PBEsol and LDA are each relaxed again in that functional, on its own lattice. Gaps are between the last filled and the first empty level on four k-points that include Γ, after a search for lower electronic states, and HSE06's are on the r²SCAN+rVV10 structures. Optical permittivities and Born charges are by perturbation theory, on k-points that our DFT code refines. The ions' harmonic response, the stiffness and the Berry phases are by finite differences on the k-point (¼, ¼, ¼).", "definitions": "Permittivities are relative and at fixed strain, stiffnesses are at fixed field, and piezoelectric constants are the proper ones. All are those of one domain, with no part from moving walls, hopping defects or a change of phase. Axis 3 is c, from a cation to the anion that it bonds along c, and the tensors are averaged about it. d33f = e33/C33 and e31f = e31 − e33·C13/C33 are a clamped film's, kt² = e33²/(e33² + ε₀·ε33·C33), and the sound speed is the longitudinal one at open circuit. Stiffnesses are the slopes of the stress in the strained state, and C13 is that of σ3. The effective polar frequency is that at which one vibration with all the Born charges' strength would give the ions' part of the permittivity. The shifts are means along axis 3, for a field or a strain along it, and linearity is tested only there. Coordinations are Hoppe's effective ones.", "known_errors": ["Mean errors of r²SCAN+rVV10 against measurements at room temperature, with marks that were set beforehand: undoped wurtzites' stiffness, 5% on 15 values (mark 10%); undoped wurtzites' piezoelectric constants, 17% on 6 values (mark 20%); undoped wurtzites' static permittivity, 8% on 5 values (mark 15%); AlScN's stiffness, 5% on 14 values (mark 10%) and 8% on 6 changes with doping (mark 50%); AlScN's piezoelectric constants e, 10% on 11 values (mark 20%) and 22% on 2 changes with doping (mark 50%); AlScN's piezoelectric constants d, 13% on 7 values (mark 30%); d33 in wurtzite alloys other than AlScN, 57% on 4 values (mark 30%), which misses; their gain in d33, 37% on 6 changes with doping (mark 50%); AlN alloys' coupling, 36% on 7 values (mark 30%) and 65% on 2 changes with doping (mark 50%), which misses; AlN alloys' sound speed, 6% on 5 values (mark 7%) and 20% on 3 changes with doping (mark 50%); AlN alloys' static permittivity, 19% on 8 values (mark 20%); wurtzites' optical permittivity, 12% on 11 values (mark 10%) and 37% on 5 changes with doping (mark 50%), which misses.", "For AlN and its alloys alone, the sizes were off by these amounts: static permittivity −35 to +15% (9 values); constants e −13 to +24% (14 values); constants d −22 to +28% (9 values); coupling −4 to +94% (7 values); stiffness −16 to +14% (19 values); optical permittivity −6 to −3% (3 values).", "Most alloys' measured values are films' or resonators', and laboratories differ by up to about half, so that error may not all be the method's. Strained films, GaN's piezoelectric constants and hosts other than AlN, GaN and ZnO weren't checked against measurements.", "Against denser k-meshes, in three alloys, the semilocal permittivities, stiffnesses and e33 moved by 0.2% at most, and the shears' e by under 2%.", "In 8 polar cells VASP, along our DFT code's patterns of shifts, differed on average by 12.6% in the ions' part of ε33, 1.2% in e33 and 0.3% in C33.", "In 12 nitride alloys, the standard deviation between two or three quasi-random arrangements was 0 to 8% in e33, 1 to 12% in d33f and 0 to 5% in ε33."], "phases": {"wurtzite": {"static_permittivity_33": {"r²SCAN+rVV10": 11.49, "r²SCAN": 11.52, "PBEsol": 12.26, "LDA": 12.04}, "static_permittivity_11": {"r²SCAN+rVV10": 9.02, "r²SCAN": 9.06, "PBEsol": 9.58, "LDA": 9.39}, "optical_permittivity_33": {"r²SCAN+rVV10": 5.03, "r²SCAN": 5.01, "PBEsol": 5.5, "LDA": 5.44}, "optical_permittivity_11": {"r²SCAN+rVV10": 4.82, "r²SCAN": 4.8, "PBEsol": 5.24, "LDA": 5.19}, "e33_C_per_m2": {"r²SCAN+rVV10": 1.93, "r²SCAN": 1.86, "PBEsol": 2.02, "LDA": 2.14}, "e31_C_per_m2": {"r²SCAN+rVV10": -0.74, "r²SCAN": -0.72, "PBEsol": -0.76, "LDA": -0.79}, "e15_C_per_m2": {"r²SCAN+rVV10": -0.34, "r²SCAN": -0.32, "PBEsol": -0.35, "LDA": -0.36}, "d33f_pm_per_V": {"r²SCAN+rVV10": 7.18, "r²SCAN": 6.85, "PBEsol": 8.24, "LDA": 8.5}, "e31f_C_per_m2": {"r²SCAN+rVV10": -1.7, "r²SCAN": -1.61, "PBEsol": -1.84, "LDA": -1.98}, "thickness_coupling_kt2_percent": {"r²SCAN+rVV10": 12.0, "r²SCAN": 11.1, "PBEsol": 13.3, "LDA": 14.6}, "C33_GPa": {"r²SCAN+rVV10": 269, "r²SCAN": 271, "PBEsol": 245, "LDA": 252}, "C11_GPa": {"r²SCAN+rVV10": 338, "r²SCAN": 337, "PBEsol": 317, "LDA": 332}, "C12_GPa": {"r²SCAN+rVV10": 157, "r²SCAN": 153, "PBEsol": 153, "LDA": 162}, "C13_GPa": {"r²SCAN+rVV10": 133, "r²SCAN": 131, "PBEsol": 131, "LDA": 140}, "C44_GPa": {"r²SCAN+rVV10": 97, "r²SCAN": 98, "PBEsol": 90, "LDA": 94}, "sound_speed_along_c_km_per_s": {"r²SCAN+rVV10": 9.48, "r²SCAN": 9.48, "PBEsol": 9.13, "LDA": 9.21}, "gap_eV": {"r²SCAN+rVV10": 4.03, "r²SCAN": 4.05, "PBEsol": 3.59, "LDA": 3.57, "HSE06": 4.93}, "lattice_constants_A": {"r²SCAN+rVV10": [3.196, 5.059], "r²SCAN": [3.199, 5.071], "PBEsol": [3.202, 5.054], "LDA": [3.179, 5.006]}, "what_explains_them_in_r²SCAN+rVV10": {"c_over_a": 1.583, "mean_u": 0.3864, "least_and_most_buckling_of_a_column_A": [0.38, 0.66], "volume_per_cation_site_A3": 22.38, "density_g_per_cm3": 3.402, "by_element": {"Al": {"coordination": 4.0, "bond_A": 1.896, "bader_charge_e": 2.5, "born_charge_11_33_e": [2.61, 2.73], "shift_against_N_pm_per_MV_per_cm": 0.23, "shift_against_N_pm_per_percent_of_strain": 0.86}, "Sc": {"coordination": 4.0, "bond_A": 2.062, "bader_charge_e": 1.88, "born_charge_11_33_e": [3.0, 3.18], "shift_against_N_pm_per_MV_per_cm": 0.38, "shift_against_N_pm_per_percent_of_strain": 2.13}, "N": {"coordination": 3.8, "bond_A": 1.926, "bader_charge_e": -2.33, "born_charge_11_33_e": [-2.72, -2.85]}}, "mean_stress_in_the_plane_GPa": -3.5, "effective_polar_frequency_11_33_per_cm": [634, 537], "ions'_part_of_the_permittivity_33": {"linear": 6.46, "between fields of ±1 MV/cm": 6.45}, "with_the_ions_clamped": {"e33_C_per_m2": -0.57, "C33_GPa": 398}, "ions'_part_of_e33_C_per_m2": {"linear": 2.5, "between strains of ±0.5%": 2.51}}}}, "changes": {"from": "AlN with Sc on 27.1% of the cation sites, as a (0001) film at 0% biaxial strain", "the wurtzite phase's static permittivity along c": {"r²SCAN+rVV10": -0.57, "r²SCAN": -0.55, "PBEsol": -0.65, "LDA": -0.66, "methods_agree_on_the_sign": "yes"}, "the wurtzite phase's e33, in C/m²": {"r²SCAN+rVV10": -0.31, "r²SCAN": -0.3, "PBEsol": -0.35, "LDA": -0.36, "methods_agree_on_the_sign": "yes"}, "the wurtzite phase's d33 with its plane clamped, in pm/V": {"r²SCAN+rVV10": -2.11, "r²SCAN": -2.01, "PBEsol": -2.64, "LDA": -2.74, "methods_agree_on_the_sign": "yes"}, "the wurtzite phase's thickness coupling kt², in %": {"r²SCAN+rVV10": -4.3, "r²SCAN": -4.1, "PBEsol": -5.1, "LDA": -5.4, "methods_agree_on_the_sign": "yes"}, "the wurtzite phase's C33, in GPa": {"r²SCAN+rVV10": 27, "r²SCAN": 27, "PBEsol": 27, "LDA": 30, "methods_agree_on_the_sign": "yes"}}, "r²SCAN+rVV10_structure_of_the_wurtzite_phase": {"cell_A": [[9.589, 0.0, 0.0], [0.0, 11.072, 0.0], [0.0, 0.0, 10.119]], "fractional_positions": {"Al": "0.0002 0.0087 0.9998; 0.1621 0.2515 0.0025; 0.9987 0.1639 0.2509; 0.1620 0.4126 0.2485; 0.9944 0.0026 0.5022; 0.1541 0.2534 0.5001; 0.9952 0.1694 0.7513; 0.1577 0.4154 0.7529; 0.0024 0.4964 0.9984; 0.0021 0.6693 0.2573; 0.1568 0.9199 0.2574; 0.9949 0.4978 0.5038; 0.1573 0.7531 0.5039; 0.9948 0.6632 0.7445; 0.1585 0.9193 0.7467; 0.3293 0.1725 0.2614; 0.5033 0.4094 0.2568; 0.5085 0.2486 0.4975; 0.3320 0.4948 0.0070; 0.5011 0.7469 0.9969; 0.5070 0.9207 0.2574; 0.5091 0.7514 0.5056; 0.5051 0.9135 0.7457; 0.8364 0.2495 0.9985; 0.6704 0.1616 0.2584; 0.6737 0.9986 0.5035; 0.8344 0.2497 0.5037; 0.6746 0.1653 0.7455; 0.8376 0.4163 0.7527; 0.6643 0.4990 0.9975; 0.8380 0.9196 0.2566; 0.6761 0.5003 0.5058; 0.8348 0.7509 0.5045; 0.6733 0.6682 0.7495; 0.8391 0.9196 0.7459", "Sc": "0.1589 0.7504 0.9952; 0.3308 0.9982 0.0062; 0.5020 0.2525 0.0050; 0.3329 0.9956 0.4847; 0.3280 0.1646 0.7375; 0.5043 0.4167 0.7425; 0.3324 0.6711 0.2446; 0.3279 0.4964 0.4878; 0.3318 0.6689 0.7447; 0.6715 0.0003 0.9948; 0.8363 0.4135 0.2443; 0.8362 0.7497 0.9931; 0.6676 0.6692 0.2492", "N": "0.9996 0.0030 0.1904; 0.1625 0.2478 0.1928; 0.9958 0.1650 0.4396; 0.1452 0.4112 0.4335; 0.9988 0.0070 0.6889; 0.1472 0.2570 0.6866; 0.0003 0.1716 0.9409; 0.1663 0.4144 0.9439; 0.0133 0.5099 0.1854; 0.1547 0.7603 0.1994; 0.9976 0.6629 0.4469; 0.1457 0.9125 0.4421; 0.9983 0.4991 0.6918; 0.1488 0.7566 0.6927; 0.9979 0.6497 0.9280; 0.1541 0.9262 0.9333; 0.3316 0.0027 0.2235; 0.5020 0.2434 0.2124; 0.3291 0.1840 0.4513; 0.5182 0.4132 0.4464; 0.3328 0.9826 0.6922; 0.5143 0.2405 0.6839; 0.3225 0.1723 0.9435; 0.4976 0.4259 0.9456; 0.3342 0.4833 0.2016; 0.5015 0.7673 0.1823; 0.3332 0.6833 0.4558; 0.5201 0.9103 0.4425; 0.3175 0.4921 0.6895; 0.5165 0.7522 0.6902; 0.3394 0.6584 0.9576; 0.4998 0.9049 0.9314; 0.6706 0.9999 0.2026; 0.8328 0.2352 0.1867; 0.6727 0.1631 0.4460; 0.8337 0.4142 0.4499; 0.6712 0.9994 0.6938; 0.8345 0.2519 0.6920; 0.6782 0.1745 0.9309; 0.8342 0.4154 0.9468; 0.6547 0.4933 0.1841; 0.8468 0.7576 0.1991; 0.6709 0.6646 0.4536; 0.8354 0.9159 0.4462; 0.6845 0.5070 0.6924; 0.8352 0.7535 0.6952; 0.6580 0.6601 0.9391; 0.8495 0.9243 0.9310"}}, "run_times": ["one phase's search with PET-MAD, and its r²SCAN+rVV10 relaxations in our DFT code (96 atoms): 152 s on 4 vCPUs (AMD EPYC).", "one phase's search with PET-MAD, and its r²SCAN+rVV10 relaxations in our DFT code (96 atoms): 166 s on 8 vCPUs (AMD EPYC).", "one phase's r²SCAN+rVV10 relaxations in our DFT code as a clamped film, with starts and steps from PET-MAD (96 atoms): 137 s on 4 vCPUs (AMD EPYC).", "r²SCAN+rVV10 relaxations and responses to fields and strains, for 1 phase, in our DFT code (96 atoms): 836 s on 8 vCPUs (AMD EPYC).", "the phases relaxed again in r²SCAN, in our DFT code, with steps from PET-MAD (96 atoms): 111 s on 4 vCPUs (Intel Xeon).", "r²SCAN relaxations and responses to fields and strains, for 1 phase, in our DFT code (96 atoms): 559 s on 8 vCPUs (AMD EPYC).", "the phases relaxed again in PBEsol, in our DFT code, with steps from PET-MAD (96 atoms): 59 s on 4 vCPUs (AMD EPYC).", "PBEsol relaxations and responses to fields and strains, for 1 phase, in our DFT code (96 atoms): 418 s on 8 vCPUs (AMD EPYC).", "the phases relaxed again in LDA, in our DFT code, with steps from PET-MAD (96 atoms): 90 s on 4 vCPUs (AMD EPYC).", "LDA relaxations and responses to fields and strains, for 1 phase, in our DFT code (96 atoms): 304 s on 8 vCPUs (AMD EPYC).", "HSE06 single points in our DFT code, with a search for lower electronic states (96 atoms): 14 s on one H200."]}